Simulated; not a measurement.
{"material": "amorphous SiO₂/largely crystalline HfO₂ with an oxide layer of Ac, at 3.6×10¹⁴ cations/cm²", "family": "thinner and thicker dipole layers between amorphous silica and largely crystalline hafnia", "design": {"dopant": "Ac", "codopant": null, "share": 50, "cations": 4}, "added_cations_1e14_per_cm2": {"Ac": 3.63}, "method": "Learned potentials made this structure. NEP89 quenched the two films, and PET-MAD relaxed them, and then, with every mass set to 25 u, melted the middle of the stack at 5000 K, held it at 3200 K for 4.5 ps, cooled it to 1400 K in 9 ps and then to 100 K, and relaxed it. r²SCAN at 500 eV (PAW, Γ point, dipole correction) then relaxed it for up to 12 steps, towards 0.12 eV/Å. Atoms tagged 0 stayed where the potentials put them, and those tagged 2 moved as one body. The undoped stacks' and crystalline oxides' values were calculated beforehand in the DFT code, with the same PAW files. A threshold shift is the vacuum step of a blank, which is the same stack with a layer of HfO₂, less this stack's. The blank's layer has as many cations as this one. What HSE06 adds to the blank is taken from a blank with eight. No cell was tested for whether bonds still join the silica to the hafnia.", "check_against_measurements": "At this dose the method failed its check. With La, Al and Y, mean shifts from the blank were 0.165 V off, where predicting no shift gives 0.166, though the three came out in the measured order. From the stack with no layer, which wasn't the check's zero, they were 0.05 V off. The measured values were interpolated or scaled from other doses, and the other elements and quantities are unchecked at this one. No measured shift was compared for Ac.", "limits": "There is no silicon channel, gate metal or fixed charge, and the layer was put at the interface by hand. The potentials have no explicit long-range electrostatics. PET-MAD's energies favour large dipoles more than r²SCAN's do, so it probably exaggerates differences between layers. The slab's free faces can set its gap. The melt's height is fixed by an assumed volume for each oxide, which the added thickness mostly repeats.", "note": "This is one small glass. Its step scatters from glass to glass by 0.6 to 1.2 V, depending on the layer, so only the mean of many is a prediction. A state's shares are as the DFT code divides it among the atoms, and another division would give other shares.", "zero_of_the_shifts": "The blank only adds HfO₂ to HfO₂, which should shift nothing, yet its vacuum step lies 0.21 ± 0.05 V from that of the stack with no layer, for an unknown cause. So the zero of these shifts is unsure by about that much, and those from the blank were mostly more negative than the measured ones.", "threshold_shift_of_all_cells_V": {"mean": -0.321, "standard_error": 0.074, "cells": 128, "mean_from_the_stack_with_no_layer": -0.108}, "r2SCAN": {"vacuum_step_hafnia_less_silica_eV": -0.616, "slab_gap_eV": 3.96, "highest_filled_state_shares": {"Si": 0.0, "O": 0.94, "Hf": 0.05, "Ac": 0.01}, "lowest_empty_state_shares": {"Si": 0.0, "O": 0.46, "Hf": 0.52, "Ac": 0.01}, "threshold_shift_V": -0.644, "largest_force_left_eV_per_angstrom": 0.088, "dopants": {"Ac": {"effective_coordination_number": 5.4, "oxygen_bond_angstrom": 2.509, "share_of_its_oxygens_on_Si": 0.39, "share_of_its_oxygens_on_Hf": 0.67}}, "Si_O_Si_bridges": 41, "oxygens_on_one_Si": 14, "O_O_bonds": 0}, "structure_from_the_learned_potentials": {"cell_angstrom": [10.5, 10.5, 28.0], "elements": "Si O Si O O O O O O Si O O O O Si Si O Si O Si O O O O Si O Si Si O O Si O O Si Si Si O O O Si O Si O O O Si Si Si Si O O O O O O O O O O O Si Si O O Si O O Si O O O O O O O Hf Hf O O Hf O O O Hf O O Hf O Hf O O Hf O Hf O O Hf Hf O O Hf O O Hf O O O O Hf Hf Hf O O O O O Hf O Hf O O O O O O O O Hf Hf O O O Hf Hf Hf O O O O O O Hf Hf O O O O O Ac Ac Ac O Ac O", "tags": "0001010000110101000111100111100111110110010100100001100100011101111000111121211111212121212121111122121121212222111221222221121112212212122212221111111111", "positions_angstrom": [[9.522, 5.212, 6.367], [1.116, 10.161, 7.578], [8.882, 2.516, 6.36], [10.003, 8.859, 12.477], [2.77, 6.05, 5.535], [9.52, 5.401, 12.691], [8.828, 3.955, 5.583], [6.67, 3.954, 8.933], [2.35, 8.626, 5.653], [1.227, 9.735, 5.988], [2.712, 5.927, 17.747], [9.912, 10.239, 14.95], [7.623, 1.512, 6.093], [4.572, 8.093, 10.149], [9.323, 7.994, 6.307], [3.484, 4.447, 9.041], [2.025, 3.406, 5.272], [4.542, 7.228, 8.818], [2.175, 1.933, 7.323], [2.855, 0.607, 11.047], [6.852, 10.263, 10.601], [0.828, 1.937, 9.469], [2.565, 2.196, 11.414], [5.944, 7.46, 7.999], [6.15, 8.318, 6.619], [4.7, 8.53, 14.283], [10.273, 1.204, 15.574], [9.901, 7.642, 9.425], [2.839, 0.362, 9.445], [8.635, 5.38, 7.735], [1.447, 2.0, 5.866], [3.28, 6.455, 13.442], [6.085, 2.217, 10.912], [2.467, 2.808, 15.253], [9.799, 4.977, 11.18], [1.435, 3.011, 10.542], [1.71, 0.561, 5.145], [4.266, 3.087, 9.38], [2.633, 7.907, 15.763], [3.375, 7.465, 6.103], [9.518, 6.581, 5.525], [5.953, 0.75, 11.626], [7.717, 8.217, 6.199], [4.422, 5.689, 9.398], [3.365, 7.484, 7.728], [2.111, 4.739, 6.248], [0.17, 9.625, 11.238], [8.258, 4.146, 8.71], [6.875, 0.624, 7.26], [3.033, 4.495, 7.544], [9.944, 7.774, 7.813], [3.705, 2.236, 14.359], [0.335, 3.72, 11.45], [5.924, 9.937, 6.712], [8.842, 2.826, 7.958], [8.436, 8.34, 9.815], [4.935, 7.755, 5.648], [0.576, 4.932, 6.747], [10.242, 9.147, 5.619], [9.506, 0.087, 10.522], [8.215, 9.975, 9.712], [5.807, 2.674, 9.354], [5.98, 1.523, 8.252], [0.558, 8.599, 10.041], [3.735, 7.287, 14.739], [8.684, 4.249, 10.257], [10.165, 6.23, 10.175], [1.67, 0.915, 8.475], [10.326, 1.927, 5.988], [8.086, 10.448, 8.105], [2.182, 4.342, 9.98], [1.568, 10.341, 11.688], [6.548, 1.647, 16.708], [1.788, 4.054, 14.38], [1.404, 4.717, 22.85], [6.681, 6.033, 14.899], [8.409, 6.162, 21.32], [9.342, 2.47, 15.012], [0.122, 5.081, 16.551], [8.657, 5.519, 17.31], [5.169, 6.354, 19.017], [0.345, 6.859, 14.671], [6.652, 2.326, 20.844], [9.563, 8.395, 14.324], [1.397, 2.273, 22.788], [6.573, 4.582, 16.871], [3.153, 3.569, 22.427], [6.244, 3.809, 14.387], [6.654, 3.576, 22.431], [1.509, 0.88, 19.25], [4.907, 9.967, 22.847], [2.942, 2.322, 18.498], [10.151, 7.569, 20.829], [1.25, 6.816, 16.781], [8.678, 3.524, 17.803], [8.276, 1.347, 19.268], [10.435, 4.906, 14.49], [4.502, 5.123, 17.547], [6.657, 10.296, 21.034], [8.41, 9.974, 22.845], [6.455, 2.117, 18.727], [3.157, 5.04, 21.035], [3.293, 0.802, 17.162], [6.511, 7.873, 18.453], [10.154, 10.295, 21.023], [8.468, 5.055, 15.226], [3.152, 2.319, 20.839], [4.775, 3.456, 18.673], [4.907, 0.91, 21.325], [10.157, 8.823, 22.413], [1.405, 0.907, 21.312], [10.146, 2.323, 20.833], [10.101, 1.029, 17.157], [1.26, 3.36, 18.604], [8.548, 6.44, 19.153], [8.405, 2.281, 22.796], [4.907, 6.158, 21.324], [7.152, 6.957, 16.808], [3.158, 8.821, 22.417], [6.667, 7.574, 20.838], [3.161, 7.567, 20.834], [3.159, 10.292, 21.026], [4.901, 4.719, 22.855], [8.032, 9.157, 18.755], [4.981, 0.916, 19.235], [1.406, 7.526, 22.783], [9.703, 7.417, 17.0], [9.67, 8.194, 18.86], [10.118, 2.266, 18.671], [8.417, 7.53, 22.795], [6.656, 5.047, 21.041], [4.683, 6.155, 15.607], [8.405, 0.914, 21.318], [1.406, 6.153, 21.316], [7.492, 3.115, 15.724], [4.9, 2.276, 22.801], [5.968, 6.0, 13.012], [4.912, 7.527, 22.793], [8.406, 4.724, 22.852], [10.156, 5.04, 21.031], [5.257, 9.015, 17.519], [6.662, 8.824, 22.423], [10.152, 3.57, 22.423], [1.408, 9.967, 22.838], [3.144, 3.429, 16.613], [6.314, 0.471, 13.135], [1.316, 1.663, 15.299], [1.15, 8.147, 18.372], [3.159, 9.385, 18.591], [4.898, 0.26, 15.428], [4.252, 4.284, 13.029], [4.353, 0.246, 11.547], [5.795, 8.13, 12.128], [7.722, 7.731, 14.188]]}, "structure_after_r2SCAN": {"cell_angstrom": [10.5, 10.5, 28.0], "elements": "Si O Si O O O O O O Si O O O O Si Si O Si O Si O O O O Si O Si Si O O Si O O Si Si Si O O O Si O Si O O O Si Si Si Si O O O O O O O O O O O Si Si O O Si O O Si O O O O O O O Hf Hf O O Hf O O O Hf O O Hf O Hf O O Hf O Hf O O Hf Hf O O Hf O O Hf O O O O Hf Hf Hf O O O O O Hf O Hf O O O O O O O O Hf Hf O O O Hf Hf Hf O O O O O O Hf Hf O O O O O Ac Ac Ac O Ac O", "tags": "0001010000110101000111100111100111110110010100100001100100011101111000111121211111212121212121111122121121212222111221222221121112212212122212221111111111", "positions_angstrom": [[9.522, 5.212, 6.367], [1.116, 10.161, 7.578], [8.882, 2.516, 6.36], [10.002, 8.783, 12.432], [2.77, 6.05, 5.535], [9.421, 5.435, 12.594], [8.828, 3.955, 5.583], [6.67, 3.954, 8.933], [2.35, 8.626, 5.653], [1.227, 9.735, 5.988], [2.619, 5.947, 17.462], [9.774, 10.277, 14.698], [7.623, 1.512, 6.093], [4.565, 8.132, 10.106], [9.323, 7.994, 6.307], [3.487, 4.448, 9.038], [2.025, 3.406, 5.272], [4.542, 7.228, 8.818], [2.175, 1.933, 7.323], [2.868, 0.592, 11.048], [6.889, 10.346, 10.529], [0.816, 1.955, 9.436], [2.533, 2.177, 11.391], [5.944, 7.46, 7.999], [6.15, 8.318, 6.619], [4.68, 8.468, 14.046], [10.198, 1.227, 15.289], [9.91, 7.653, 9.424], [2.833, 0.365, 9.44], [8.635, 5.38, 7.735], [1.447, 2.0, 5.866], [3.075, 6.451, 13.251], [6.095, 2.262, 10.902], [2.406, 2.763, 15.016], [9.788, 4.983, 11.129], [1.42, 3.006, 10.528], [1.71, 0.561, 5.145], [4.263, 3.083, 9.358], [2.586, 7.961, 15.544], [3.375, 7.465, 6.103], [9.518, 6.581, 5.525], [5.982, 0.79, 11.587], [7.717, 8.217, 6.199], [4.427, 5.686, 9.381], [3.365, 7.484, 7.728], [2.111, 4.739, 6.248], [0.204, 9.581, 11.25], [8.258, 4.146, 8.71], [6.875, 0.624, 7.26], [3.033, 4.495, 7.544], [9.944, 7.774, 7.813], [3.659, 2.226, 14.142], [0.33, 3.74, 11.43], [5.924, 9.937, 6.712], [8.842, 2.826, 7.958], [8.444, 8.359, 9.812], [4.935, 7.755, 5.648], [0.576, 4.932, 6.747], [10.242, 9.147, 5.619], [9.567, 0.078, 10.503], [8.263, 10.002, 9.704], [5.806, 2.679, 9.346], [5.98, 1.523, 8.252], [0.588, 8.585, 10.02], [3.637, 7.291, 14.484], [8.692, 4.212, 10.237], [10.155, 6.21, 10.103], [1.67, 0.915, 8.475], [10.326, 1.927, 5.988], [8.086, 10.448, 8.105], [2.196, 4.339, 9.99], [1.607, 10.296, 11.696], [6.464, 1.693, 16.444], [1.697, 4.01, 14.178], [1.258, 4.84, 22.552], [6.575, 6.008, 14.646], [8.263, 6.285, 21.021], [9.332, 2.548, 14.732], [-0.004, 5.149, 16.388], [8.527, 5.561, 17.047], [5.03, 6.443, 18.743], [0.339, 6.812, 14.467], [6.506, 2.449, 20.546], [9.5, 8.338, 14.307], [1.252, 2.396, 22.489], [6.484, 4.604, 16.628], [3.007, 3.692, 22.128], [6.199, 3.862, 14.153], [6.508, 3.699, 22.132], [1.348, 0.943, 18.961], [4.761, 10.09, 22.548], [2.837, 2.379, 18.21], [10.005, 7.692, 20.53], [1.174, 6.853, 16.515], [8.572, 3.571, 17.505], [8.145, 1.432, 18.986], [10.362, 4.858, 14.332], [4.408, 5.173, 17.275], [6.511, 10.419, 20.735], [8.264, 10.097, 22.546], [6.326, 2.196, 18.428], [3.011, 5.163, 20.736], [3.163, 0.851, 16.904], [6.387, 7.939, 18.172], [10.008, 10.418, 20.724], [8.385, 5.072, 15.012], [3.006, 2.442, 20.54], [4.661, 3.528, 18.409], [4.761, 1.034, 21.026], [10.011, 8.946, 22.114], [1.259, 1.03, 21.013], [10.0, 2.446, 20.534], [9.973, 1.083, 16.869], [1.135, 3.409, 18.314], [8.445, 6.557, 18.842], [8.259, 2.404, 22.498], [4.761, 6.281, 21.025], [7.002, 6.987, 16.551], [3.013, 8.944, 22.118], [6.521, 7.697, 20.539], [3.015, 7.69, 20.536], [3.013, 10.415, 20.728], [4.755, 4.842, 22.556], [7.892, 9.245, 18.435], [4.833, 1.018, 18.95], [1.261, 7.649, 22.484], [9.561, 7.598, 16.587], [9.529, 8.297, 18.52], [10.013, 2.315, 18.384], [8.271, 7.653, 22.496], [6.51, 5.17, 20.742], [4.566, 6.123, 15.332], [8.259, 1.038, 21.02], [1.26, 6.276, 21.017], [7.432, 3.133, 15.466], [4.754, 2.399, 22.502], [5.869, 6.03, 12.78], [4.766, 7.65, 22.494], [8.26, 4.847, 22.553], [10.01, 5.164, 20.732], [5.137, 9.083, 17.265], [6.516, 8.947, 22.124], [10.007, 3.693, 22.124], [1.262, 10.09, 22.539], [3.038, 3.447, 16.37], [6.392, 0.456, 13.066], [1.26, 1.604, 15.034], [1.019, 8.103, 18.125], [3.01, 9.427, 18.342], [4.821, 0.213, 15.229], [4.109, 4.348, 12.81], [4.389, 0.286, 11.508], [5.996, 8.191, 11.996], [7.689, 7.696, 13.98]]}, "run_times": ["melt and quench of 2 cells with the learned potential PET-MAD, 64 runs (154 atoms): 1,925 to 4,629 s each on 4 vCPUs (AMD EPYC, Intel Xeon).", "r²SCAN relaxation, 128 runs (154 atoms): 229 to 1,231 s each on 16 vCPUs (AMD EPYC, Intel Xeon).", "HSE06 single point, 4 runs (154 atoms): 626 to 1,275 s each on 16 vCPUs (AMD EPYC)."]}